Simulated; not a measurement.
{"formula": "LaTaO3(TeO3)", "space_group": "P-1", "property": "electric field gradients and quadrupole couplings", "method": {"name": "r²SCAN", "program": "dft", "known_error": "In our tests on 74 crystals, 83 quadrupole couplings of various elements lay typically 10% from the measured ones, and within 25% four times in five, though small ones can be far off."}, "notes": ["The gradients are for atoms at rest. Vzz is the tensor's principal value of largest size. A coupling is the size of eQVzz/h, for the isotope's tabulated quadrupole moment Q (Stone, IAEA, INDC(NDS)-0833, 2021). A site's number counts its element's sites in the structure's order.", "Spin–orbit coupling is left out, which can move the gradients at and beside Ta and Te. In our tests it moved some heavy elements' by next to nothing, and Bi's in Bi₂Se₃ by over half.", "The remaining notes are on the crystal's structure and ground state.", "In a wide-gap oxide of Ti, V, Nb, Ta, Mo or W, the gap in r²SCAN is typically 0 to 15% below the measured edge of absorption, by our tests."], "caution": "Some of these results are doubtful; see the notes after them.", "values": {"sites": {"La1": {"Vzz_1e21_V_per_m2": 9.62, "asymmetry": 0.82, "Vzz_axis": "towards a neighbouring O", "isotope": "139La", "quadrupole_coupling_size_MHz": 47.9, "highest_NQR_line_MHz": 9.53}, "La2": {"Vzz_1e21_V_per_m2": -9.1, "asymmetry": 0.6, "Vzz_axis": "at 55° to its shortest bond (to O)", "isotope": "139La", "quadrupole_coupling_size_MHz": 45.3, "highest_NQR_line_MHz": 9.34}, "Ta1": {"Vzz_1e21_V_per_m2": -7.7, "asymmetry": 0.54, "isotope": "181Ta", "quadrupole_coupling_size_MHz": 590, "highest_NQR_line_MHz": 123}, "Ta2": {"Vzz_1e21_V_per_m2": 11.9, "asymmetry": 0.73, "isotope": "181Ta", "quadrupole_coupling_size_MHz": 914, "highest_NQR_line_MHz": 185}, "Te1": {"Vzz_1e21_V_per_m2": -49.0, "asymmetry": 0.09}, "Te2": {"Vzz_1e21_V_per_m2": -44.9, "asymmetry": 0.09}, "O1": {"Vzz_1e21_V_per_m2": 11.2, "asymmetry": 0.31, "isotope": "17O", "quadrupole_coupling_size_MHz": 6.91, "highest_NQR_line_MHz": 2.03}, "O2": {"Vzz_1e21_V_per_m2": 10.5, "asymmetry": 0.26, "isotope": "17O", "quadrupole_coupling_size_MHz": 6.51, "highest_NQR_line_MHz": 1.93}, "O3": {"Vzz_1e21_V_per_m2": 10.1, "asymmetry": 0.12, "isotope": "17O", "quadrupole_coupling_size_MHz": 6.28, "highest_NQR_line_MHz": 1.88}, "O4": {"Vzz_1e21_V_per_m2": 10.2, "asymmetry": 0.14, "isotope": "17O", "quadrupole_coupling_size_MHz": 6.29, "highest_NQR_line_MHz": 1.88}, "O5": {"Vzz_1e21_V_per_m2": 3.19, "asymmetry": 0.86, "isotope": "17O", "quadrupole_coupling_size_MHz": 1.97, "highest_NQR_line_MHz": 0.534}, "O6": {"Vzz_1e21_V_per_m2": 1.76, "asymmetry": 0.52, "isotope": "17O", "quadrupole_coupling_size_MHz": 1.09, "highest_NQR_line_MHz": 0.312}, "O7": {"Vzz_1e21_V_per_m2": -1.14, "asymmetry": 0.53, "isotope": "17O", "quadrupole_coupling_size_MHz": 0.705, "highest_NQR_line_MHz": 0.202}, "O8": {"Vzz_1e21_V_per_m2": 9.48, "asymmetry": 0.19, "isotope": "17O", "quadrupole_coupling_size_MHz": 5.87, "highest_NQR_line_MHz": 1.75}, "O9": {"Vzz_1e21_V_per_m2": 9.38, "asymmetry": 0.15, "isotope": "17O", "quadrupole_coupling_size_MHz": 5.81, "highest_NQR_line_MHz": 1.73}, "O10": {"Vzz_1e21_V_per_m2": 2.91, "asymmetry": 0.61, "isotope": "17O", "quadrupole_coupling_size_MHz": 1.8, "highest_NQR_line_MHz": 0.508}, "O11": {"Vzz_1e21_V_per_m2": -0.99, "asymmetry": 0.76, "isotope": "17O", "quadrupole_coupling_size_MHz": 0.613, "highest_NQR_line_MHz": 0.169}, "O12": {"Vzz_1e21_V_per_m2": 2.23, "asymmetry": 0.64, "isotope": "17O", "quadrupole_coupling_size_MHz": 1.38, "highest_NQR_line_MHz": 0.388}}}, "structure": {"cell": {"a": 6.791, "b": 7.431, "c": 10.785, "alpha": 79.68, "beta": 76.84, "gamma": 90.08}, "sites": [["La", "2i", 0.1778, 0.2156, 0.1523], ["La", "2i", 0.2607, 0.3609, 0.4933], ["Ta", "2i", 0.3135, 0.0466, 0.8015], ["Ta", "2i", 0.3212, 0.5417, 0.7991], ["Te", "2i", 0.1712, 0.7034, 0.1999], ["Te", "2i", 0.2368, 0.871, 0.498], ["O", "2i", 0.0036, 0.1024, 0.7861], ["O", "2i", 0.0094, 0.4821, 0.8147], ["O", "2i", 0.0328, 0.1774, 0.4044], ["O", "2i", 0.1094, 0.63, 0.3838], ["O", "2i", 0.2143, 0.7871, 0.8169], ["O", "2i", 0.248, 0.0644, 0.9703], ["O", "2i", 0.3126, 0.4492, 0.9654], ["O", "2i", 0.3205, 0.0431, 0.5907], ["O", "2i", 0.3464, 0.6509, 0.5751], ["O", "2i", 0.3576, 0.3157, 0.7193], ["O", "2i", 0.3971, 0.3888, 0.2589], ["O", "2i", 0.4128, 0.995, 0.2198]], "relaxed_in": "r²SCAN", "starting_structure": "a guess, made by putting other elements into another crystal's structure, and relaxing or resizing it with learned potentials"}, "ground_state": {"method": "r²SCAN", "program": "dft", "energy_above_hull_meV_per_atom": 1, "magnetic_order": "none"}, "notes_on_the_results": {"notes": ["Where the asymmetry is near 1, Vzz's sign and axis say little."]}, "run_times": {"this_property": ["r²SCAN single point with electric field gradients (36 atoms, 90 k-points): 30 s on 16 vCPUs (AMD EPYC)."]}}